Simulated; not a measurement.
{"conductor": "W (bcc)", "grain_boundary": "asymmetric 52.2° boundary (3 -4 0)/(2 -11 10) (Σ75)", "guest": "C", "series": ["2.66 guests per nm² at the asymmetric 52.2° boundary (3 -4 0)/(2 -11 10) (Σ75) of W (bcc)"], "method_of_the_energies": "Plane-wave PAW DFT in our DFT code, at 0 K, without vibrations or spin–orbit coupling. The periodic cell has 300 atoms, and two boundaries about 16 Å apart, which an inversion makes alike. r²SCAN relaxed its atoms (to 0.015 eV/Å, on a coarser mesh, and without the program's test for saddles) and its third vector. The energies are single points on a mesh of 14 k-points in the whole zone, in a single layer along the normal, with a Gaussian smearing of 0.15 eV extrapolated to none, and with the search for lower electronic states on. Those in PBEsol and RPBE are on r²SCAN's structures, scaled evenly to each method's own bulk volume. The plane waves fade out smoothly around 540 eV in r²SCAN, 510 eV in PBEsol and 510 eV in RPBE. The segregation energy is the mean cost of moving a guest to the boundary from the perfect crystal, so a negative one favours the boundary. In the perfect crystal the guest has the lowest of 2 forms that r²SCAN relaxed, in holes that a learned potential proposed or in an atom's place. That cell is fixed, and has 144 sites and 64 k-points. Any of the host's atoms that are gained or lost count at the bulk's energy. The clean boundary has the same cutoffs and k-points.", "method_of_the_resistance": "Landauer transmission at zero bias between two semi-infinite perfect crystals, from plane-wave PAW DFT in our DFT code, in r²SCAN, PBEsol and LAK (the meta-GGA of Lebeda, Aschebrock and Kümmel), all on one structure. The junction's potential comes from a slab of 433 atoms, with about 15 Å or more of each crystal, k-points that span 38 Å or more, a Gaussian smearing of 0.1 eV and no search for lower electronic states. Each crystal's potential comes from a bulk run of its own. The plane waves fade out smoothly around 540 eV in r²SCAN, 510 eV in PBEsol and 570 eV in LAK. The conductance per area, G, is averaged over the electrons' energies at 300 K, with the atoms at rest, and is summed over 32 inequivalent k-points in r²SCAN, on a fixed mesh of 10×6. With G₁ and G₂ the perfect crystals' ballistic conductances, the specific resistance is 1/G − (1/G₁ + 1/G₂)/2, a formula that takes the arriving electrons' directions to be randomised. 1 fΩ m² is 10⁻¹⁵ Ω m². The junction is one boundary of the periodic cell, cut midway to the next on each side, and not relaxed again. The program's second, refined self-consistent run was left out.", "structure_found_by": "The clean boundary is the lowest that r²SCAN relaxed after a search on learned potentials. Each of its repeats was given 4 guests. 2 independent searches, and one more from their best, made 3,546 trials on the learned NEP89 and PET-MAD-XS, many with annealing, that varied the guests' places and the host's atoms. The learned PET-MAD ranked the best, and another learned potential annealed the lowest again. r²SCAN relaxed 11 candidates, and this is the lowest that ended soundly, as the relaxation's mesh ranked them. No larger repeat was tried, and the search kept the boundary to a layer about 10 Å thick. The host could rebuild, so the added resistance includes any change of the host's own form, and the segregation energy any gain that the clean boundary's search had missed.", "tests": "For three lone O and C atoms at such boundaries in Ru and Cu, finer meshes at the boundary changed the segregation energy by at most 0.025 eV (2.5%). A finer sum over k-points, with 15 Å of each crystal in place of 11, changed the added resistance by at most 3% of itself. Thicker grains weren't tested with a guest. Without one, grains about 1.7 times as thick changed the resistance by 7% in MoSi2, by 4% in Cu and by under 2% in seven other conductors. On 15 ordered grain boundaries in 11 conductors, 25 Å of each crystal in the slab changed the resistance by at most 0.5%. As a second code, SIESTA with TBtrans repeated 21 of our smaller general boundaries and faults in PBEsol, on the same structures and by the same formula. Of those, 9 had guests, and all were drawn at random. Our DFT code's whole resistance differed from SIESTA's by a median 0.9%, and by at most 19%.", "lab_check": "We found no usable measurement of what a known amount of an impurity adds to a boundary's resistance. On elemental metals' clean boundaries this method missed its lab check, as in earlier studies, since real polycrystals resisted up to several times as much. These energies haven't been compared with measurements.", "geometry": {"chosen": "At random, from the boundaries with unlike planes on the two sides that fit a small periodic cell, are turned by over 15° and lie over 10° from a symmetric one, leaving out those near Σ3 to Σ11. It stands for a general boundary, but isn't a draw from a real film's.", "lower grain": {"plane": "(3 -4 0)", "along_x": "[0 0 -1]"}, "upper grain": {"plane": "(2 -11 10)", "along_x": "[-1 -2 -2]"}, "disorientation_deg": 52.2, "that_smallest_equivalent_rotation's_axis_from_the_boundary's_normal_deg": 90, "sigma": 75, "largest_strain_of_either_grain_in_the_plane_percent": 0.0, "r²SCAN_lattice_constants_A": [3.169, 3.169, 3.169]}, "guests_per_nm2": 2.66, "segregation_energy_eV": {"r²SCAN": -2.68, "PBEsol": -2.61, "RPBE": -2.42}, "resistance": {"r²SCAN": {"specific_resistance_fOhm_m2": 1.67, "conductance_per_fOhm_m2": 0.3456, "perfect_crystal's_ballistic_conductance_per_fOhm_m2": {"lower grain": 0.812, "upper grain": 0.82}, "percent_of_channels_reflected": {"lower grain": 57.4, "upper grain": 57.8}, "percent_that_must_reflect_for_want_of_a_channel_at_the_same_wavevector_of_this_cell": {"lower grain": 9.0, "upper grain": 9.0}, "change_in_the_resistance_on_every_other_k_point_percent": 0.0}, "PBEsol": {"specific_resistance_fOhm_m2": 1.55, "conductance_per_fOhm_m2": 0.3747, "perfect_crystal's_ballistic_conductance_per_fOhm_m2": {"lower grain": 0.887, "upper grain": 0.899}, "percent_of_channels_reflected": {"lower grain": 57.8, "upper grain": 58.3}, "percent_that_must_reflect_for_want_of_a_channel_at_the_same_wavevector_of_this_cell": {"lower grain": 8.0, "upper grain": 9.0}, "change_in_the_resistance_on_every_other_k_point_percent": 1.7}, "LAK": {"specific_resistance_fOhm_m2": 1.91, "conductance_per_fOhm_m2": 0.3012, "perfect_crystal's_ballistic_conductance_per_fOhm_m2": {"lower grain": 0.711, "upper grain": 0.707}, "percent_of_channels_reflected": {"lower grain": 57.6, "upper grain": 57.4}, "percent_that_must_reflect_for_want_of_a_channel_at_the_same_wavevector_of_this_cell": {"lower grain": 9.0, "upper grain": 9.0}, "change_in_the_resistance_on_every_other_k_point_percent": -1.4}, "PBEsol+SOC": {"no_result": "It ran out of memory."}}, "its_range_across_methods_as_percent_of_their_mean": 21.1, "resistivity_that_one_such_boundary_across_a_line_every_10_nm_would_add_uOhm_cm": {"r²SCAN": 16.7, "PBEsol": 15.5, "LAK": 19.1}, "the_clean_boundary": {"r²SCAN_energy_J_m2": 2.64, "specific_resistance_fOhm_m2": {"r²SCAN": 1.63, "PBEsol": 1.48, "LAK": 2.01}}, "added_resistance": {"fOhm_m2": {"r²SCAN": 0.042, "PBEsol": 0.073, "LAK": -0.096}, "as_percent_of_the_clean": {"r²SCAN": 2.6, "PBEsol": 4.9, "LAK": -4.8}, "agreement": "The methods disagree on its sign.", "fOhm_m2_on_every_other_k_point": {"r²SCAN": 0.063, "PBEsol": 0.089, "LAK": -0.025}}, "the_boundary": {"about": "In r²SCAN, against the perfect crystal with as many atoms. An atom is disturbed if its dozen or so nearest neighbours lie, as a root mean square, over 0.27 Å from their places on either side. Those counts, the distances and the holes are of the host's atoms alone. A guest's neighbours reach to 1.25 times its shortest bond to another element, allowing for the atoms' sizes.", "guests": [{"height_over_the_boundary's_plane_A": 0.7, "neighbours_A": [["W", 2.14], ["W", 2.23], ["W", 2.23], ["W", 2.3], ["W", 2.36], ["W", 2.43], ["W", 2.5]], "Voronoi_volume_A3": 11.8, "Bader_charge_e": -1.55}, {"height_over_the_boundary's_plane_A": 0.8, "neighbours_A": [["W", 2.13], ["W", 2.22], ["W", 2.22], ["W", 2.31], ["W", 2.37], ["W", 2.46]], "Voronoi_volume_A3": 11.6, "Bader_charge_e": -1.55}, {"height_over_the_boundary's_plane_A": 0.0, "neighbours_A": [["W", 2.01], ["W", 2.05], ["W", 2.12], ["W", 2.15], ["W", 2.17]], "Voronoi_volume_A3": 11.8, "Bader_charge_e": -1.52}, {"height_over_the_boundary's_plane_A": 0.6, "neighbours_A": [["W", 2.09], ["W", 2.1], ["W", 2.11], ["W", 2.13], ["W", 2.17], ["W", 2.24]], "Voronoi_volume_A3": 9.8, "Bader_charge_e": -1.67}], "the_guest_in_the_bulk": {"sort": "an added atom", "neighbours_A": [["W", 1.93], ["W", 1.93], ["W", 2.2], ["W", 2.2], ["W", 2.2], ["W", 2.2]], "Voronoi_volume_A3": 9.3, "Bader_charge_e": -1.73}, "with_the_guests": {"repeat's_area_A2": 150.6, "excess_volume_A3_per_A2": 0.34, "disturbed_atoms_per_nm2": 31.2, "thickness_of_their_layer_A": 5.2, "change_in_pairs_within_3.83_A_per_nm2": {"W–W": -11.3}, "shortest_distances_A": {"W–W": {"here": 2.47, "in_the_bulk": 2.74}}, "roomiest_hole's_distance_to_its_atoms_A": {"here": 2.28, "in_the_bulk": 1.77}}, "clean": {"repeat's_area_A2": 150.6, "excess_volume_A3_per_A2": 0.27, "disturbed_atoms_per_nm2": 31.2, "thickness_of_their_layer_A": 5.3, "change_in_pairs_within_3.83_A_per_nm2": {"W–W": -8.0}, "shortest_distances_A": {"W–W": {"here": 2.43, "in_the_bulk": 2.74}}, "roomiest_hole's_distance_to_its_atoms_A": {"here": 2.26, "in_the_bulk": 1.77}}}, "structure": {"repeat_in_the_plane_A": [[9.507, 0.0, 0.0], [-3.169, 15.8449, 0.0]], "lower_crystal": {"fills_the_heights_below_A": 0.0, "vectors_A": [[-3.169, 0.0, 0.0], [0.0, -15.8449, 0.0], [1.5845, -2.2183, 0.3169]], "atoms_A": [["W", 2.377, 9.032, -0.158]]}, "atoms_between_A": [["W", 3.974, 6.819, 0.156], ["W", 7.143, 6.817, 0.157], ["W", 0.807, 6.817, 0.158], ["W", 2.404, 4.599, 0.463], ["W", -0.766, 4.598, 0.463], ["W", 5.573, 4.598, 0.464], ["W", 7.15, 2.37, 0.761], ["W", 0.812, 2.366, 0.763], ["W", 3.983, 2.368, 0.763], ["W", 2.376, 0.158, 1.111], ["W", 8.71, 0.157, 1.116], ["W", 5.543, 0.156, 1.12], ["W", 0.76, 13.799, 1.442], ["W", -2.406, 13.797, 1.445], ["W", 3.929, 13.793, 1.446], ["W", 5.509, 11.578, 1.751], ["W", -0.833, 11.571, 1.753], ["W", 2.339, 11.568, 1.754], ["W", 0.782, 9.337, 2.052], ["W", 7.106, 9.336, 2.062], ["W", 3.951, 9.336, 2.067], ["W", -0.767, 7.127, 2.395], ["W", 2.399, 7.122, 2.403], ["W", 5.568, 7.133, 2.405], ["W", 0.838, 4.923, 2.666], ["W", 7.179, 4.933, 2.674], ["W", 4.005, 4.932, 2.674], ["W", 2.409, 2.684, 2.946], ["W", 8.749, 2.68, 2.952], ["W", 5.584, 2.685, 2.954], ["W", 0.766, 0.461, 3.35], ["W", 7.103, 0.458, 3.351], ["W", 3.935, 0.457, 3.361], ["W", 5.484, 14.136, 3.675], ["W", -0.855, 14.132, 3.68], ["W", 2.308, 14.124, 3.681], ["W", 0.716, 11.911, 3.929], ["W", 7.053, 11.912, 3.942], ["W", 3.891, 11.9, 3.944], ["W", -0.838, 9.63, 4.224], ["W", 2.391, 9.622, 4.257], ["W", 5.514, 9.664, 4.271], ["W", 0.854, 7.394, 4.663], ["W", 7.193, 7.423, 4.685], ["W", 4.014, 7.429, 4.7], ["W", -0.674, 5.224, 4.899], ["W", 5.664, 5.243, 4.901], ["W", 2.48, 5.223, 4.916], ["W", 0.897, 2.992, 5.06], ["W", 4.059, 3.008, 5.063], ["W", 7.232, 2.993, 5.063], ["W", 2.267, 0.782, 5.636], ["W", 8.6, 0.747, 5.669], ["W", 5.461, 0.755, 5.674], ["W", 3.778, 14.414, 5.963], ["W", -2.522, 14.493, 5.994], ["W", 0.614, 14.448, 6.028], ["W", 2.204, 12.189, 6.096], ["W", 5.387, 12.275, 6.105], ["W", -0.96, 12.247, 6.124], ["W", 0.695, 9.932, 6.226], ["W", 7.082, 9.959, 6.372], ["W", 3.942, 10.003, 6.488], ["W", 5.546, 7.852, 6.936], ["W", -0.674, 7.731, 7.127], ["W", 7.373, 5.451, 7.163], ["W", -0.522, 3.006, 7.166], ["W", 4.234, 5.401, 7.168], ["W", 1.006, 5.262, 7.188], ["W", 2.717, 3.062, 7.188], ["W", 2.475, 7.504, 7.189], ["W", 5.859, 3.15, 7.211], ["C", 5.472, 1.247, 7.739], ["W", 1.987, 10.11, 8.324], ["C", 5.889, 6.33, 8.351], ["W", -0.76, 10.686, 8.368], ["W", 3.499, 12.337, 8.378], ["W", 6.088, 11.405, 8.409], ["W", 5.049, 14.48, 8.427], ["W", 0.803, 12.928, 8.438], ["C", 3.789, 8.8, 8.443], ["W", -1.846, 13.61, 8.461], ["C", 7.58, 8.799, 8.483], ["W", 2.336, 15.207, 8.54], ["W", 2.787, 0.075, 8.565], ["W", 0.199, 0.823, 8.718], ["W", 7.109, 1.555, 9.096], ["W", 4.255, 2.219, 9.247], ["W", 1.51, 3.078, 9.397], ["W", 8.434, 3.937, 9.443], ["W", 5.774, 4.559, 9.522], ["W", 3.072, 5.224, 9.558], ["W", 0.541, 6.116, 9.638], ["W", 7.491, 6.854, 9.725], ["W", 4.761, 7.414, 9.756], ["W", 2.22, 8.166, 10.086], ["W", -0.302, 8.933, 10.197], ["W", 6.574, 9.64, 10.272], ["W", 3.974, 10.359, 10.298], ["W", 1.276, 11.23, 10.551], ["W", -1.371, 11.944, 10.613], ["W", 5.488, 12.669, 10.657], ["W", 2.858, 13.424, 10.747], ["W", 0.195, 14.169, 10.791], ["W", -2.456, 14.893, 10.859], ["W", 4.414, 15.608, 10.999], ["W", 4.909, 0.48, 11.13], ["W", 2.233, 1.227, 11.254], ["W", 9.098, 1.975, 11.378], ["W", 6.444, 2.712, 11.497], ["W", 3.773, 3.46, 11.616], ["W", 1.117, 4.221, 11.736], ["W", 7.992, 4.964, 11.811], ["W", 5.363, 5.68, 11.912], ["W", 2.744, 6.412, 12.016], ["W", 0.117, 7.152, 12.158], ["W", 6.982, 7.886, 12.224], ["W", 4.372, 8.631, 12.329], ["W", 1.75, 9.382, 12.476], ["W", -0.898, 10.126, 12.577], ["W", 5.973, 10.866, 12.662], ["W", 3.358, 11.608, 12.758], ["W", 0.706, 12.366, 12.877], ["W", -1.939, 13.112, 12.962], ["W", 4.931, 13.838, 13.046], ["W", 2.282, 14.569, 13.161], ["W", -0.371, 15.309, 13.25], ["W", 0.147, 0.194, 13.361], ["W", 7.006, 0.931, 13.476], ["W", 4.354, 1.668, 13.595], ["W", 1.702, 2.402, 13.704], ["W", 8.561, 3.146, 13.817], ["W", 5.918, 3.885, 13.92], ["W", 3.278, 4.623, 14.029], ["W", 0.638, 5.365, 14.138], ["W", 7.502, 6.103, 14.247], ["W", 4.869, 6.844, 14.343], ["W", 2.244, 7.584, 14.46], ["W", -0.394, 8.322, 14.556], ["W", 6.479, 9.069, 14.663], ["W", 3.851, 9.811, 14.764], ["W", 1.215, 10.555, 14.876], ["W", -1.428, 11.297, 14.973], ["W", 5.445, 12.04, 15.074], ["W", 2.81, 12.778, 15.178], ["W", 0.164, 13.52, 15.288], ["W", -2.479, 14.259, 15.385], ["W", 4.382, 14.994, 15.497], ["W", 1.735, 15.729, 15.6], ["W", 2.256, 0.62, 15.713]], "upper_crystal": {"fills_the_heights_above_A": 15.766, "vectors_A": [[-9.507, 0.0, 0.0], [3.169, -15.8449, 0.0], [-2.6408, 0.7394, 0.1056]], "atoms_A": [["W", 9.118, 1.359, 15.819]]}}, "run_times": ["search for the boundary's low forms, on the learned potentials NEP89, PET-MAD-XS and PET-MAD, 3 runs: 4,661 to 4,706 s each on 32 vCPUs (AMD EPYC, Intel Xeon).", "anneals by molecular dynamics, and relaxations with a learned potential, and not DFT (300 atoms): 792 s on one shared H100.", "r²SCAN relaxation of a form of the boundary, in our DFT code, 11 runs (300 atoms): 24 to 67 s each on one H100.", "r²SCAN single points of the grains' perfect crystals, in our DFT code (1 atoms): 8 s on 16 vCPUs (AMD EPYC).", "r²SCAN relaxation of the clean boundary, in our DFT code (292 atoms): 333 s on 32 vCPUs (Intel Xeon).", "relaxations of the guest in the perfect crystal's holes, on the learned potential PET-MAD (145 atoms): 57 s on 32 vCPUs (AMD EPYC).", "r²SCAN relaxation of the guest in the perfect crystal, in our DFT code, 2 runs (144 to 145 atoms): 381 to 758 s each on 16 vCPUs (AMD EPYC, Intel Xeon).", "r²SCAN single point of the perfect supercell, in our DFT code (144 atoms): 247 s on 16 vCPUs (Intel Xeon).", "r²SCAN single point of the guest in the perfect crystal, in our DFT code (145 atoms): 94 s on one H100.", "r²SCAN single point of the perfect supercell, in our DFT code (144 atoms): 69 s on one H100.", "PBEsol relaxation of the bulk, in our DFT code (1 atoms): 9 s on one H200.", "PBEsol single point of the guest in the perfect crystal, in our DFT code (145 atoms): 56 s on one H100.", "PBEsol single point of the perfect supercell, in our DFT code (144 atoms): 40 s on one H100.", "RPBE relaxation of the bulk, in our DFT code (1 atoms): 7 s on one H200.", "RPBE single point of the guest in the perfect crystal, in our DFT code (145 atoms): 57 s on one H100.", "RPBE single point of the perfect supercell, in our DFT code (144 atoms): 38 s on one H100.", "r²SCAN single point of the bicrystal with its guests, in our DFT code (300 atoms): 172 s on one H100.", "r²SCAN single points of the grains' perfect crystals, in our DFT code (1 atoms): 14 s on one H100.", "PBEsol single point of the bicrystal with its guests, in our DFT code (300 atoms): 89 s on one H100.", "PBEsol single points of the grains' perfect crystals, in our DFT code (1 atoms): 24 s on one H100.", "RPBE single point of the bicrystal with its guests, in our DFT code (300 atoms): 95 s on one H100.", "RPBE single points of the grains' perfect crystals, in our DFT code (1 atoms): 13 s on one H100.", "r²SCAN single point of the bicrystal, in our DFT code (292 atoms): 171 s on one H100.", "PBEsol single point of the bicrystal, in our DFT code (292 atoms): 103 s on one H100.", "RPBE single point of the bicrystal, in our DFT code (292 atoms): 94 s on one H100.", "r²SCAN transmission in our DFT code, 2 runs (429 to 433 atoms): 804 to 890 s each on one H100.", "PBEsol transmission in our DFT code, 2 runs (429 to 433 atoms): 771 to 792 s each on one H100.", "LAK transmission in our DFT code, 2 runs (429 to 433 atoms): 902 to 926 s each on one H100.", "transmission in our DFT code, with no result as it ran out of memory, 4 runs: 33 to 44 s each on one H100.", "PBEsol+SOC transmission in our DFT code, in which at least one calculation stopped for want of memory, 4 runs: 629 to 2,347 s each on 32 vCPUs (AMD EPYC, Intel Xeon).", "r²SCAN relaxation of the boundary with its guests taken out again, in our DFT code (292 atoms): 30 s on one H100."]}